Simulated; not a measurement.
{"material": "Au(001) on GaN(10−10) (wurtzite structure)", "family": "metal films on covalent crystals", "design": {"metal": "Au(001)", "substrate": "GaN(10-10)"}, "interface": "Au(001) on GaN(10−10) (wurtzite structure)", "metal_structure": "fcc", "model": "A clean film on a clean face, at 0 K. It is strained to a common cell with at least six of its atoms to a layer, and never to a smaller one or a multiple of that, even where the two lattices match, so it usually meets the face at many different sites. The work of adhesion is the work to part them, or twice the metal's surface energy if that is less. The contact angle follows from it by the Young–Dupré equation.", "method": "r²SCAN+rVV10 with PAW at 450 eV, in the DFT code. The learned potential PET-MAD searched for the face's reconstruction and the film's placing, and DFT relaxed the lowest that it found, with the ceramic's lower half held and the film's outer layers rigid. There is no dipole correction. Each material's crystal and surface energy, and an insulator's band edges, were calculated once beforehand, and aren't among this design's timed runs.", "check_against_measurements": {"summary": "This method failed its check. The work of adhesion was compared with published wetting, mostly read at second hand. Nearly all is of liquid drops, whose works were divided by 0.78, the median ratio of the liquids' measured tensions to the calculated surface energies. On 27 pairs, changes were 0.65 J/m² off, where 0.45 was allowed and predicting none gives 0.61, and the values were 0.7 J/m² too high on average, perhaps because the measured faces were oxidised. Changes of metal on one crystal were 0.44 off, against 0.70, and changes of crystal 0.92, against 0.36. The angle was not scored, and the height and the barrier are unchecked. Only six of the listed crystals were compared, and no film of Sb, Bi or a compound.", "properties": {}}, "caution": "Some of these results are doubtful; see the notes after them.", "work_of_adhesion_J_per_m2": 1.63, "work_to_part_J_per_m2": 1.63, "work_to_part_before_sides_relax_J_per_m2": 2.42, "work_to_part_by_PET_MAD_J_per_m2": 1.13, "given_back_as_sides_relax_J_per_m2": {"film": 0.4, "ceramic": 0.38}, "contact_angle_degrees": 80, "metal_surface_energy_J_per_m2": 1.39, "ceramic_surface_energy_mean_of_both_faces_J_per_m2": 2.07, "first_layer_above_highest_ceramic_atom_angstrom": 2.2, "first_layer_to_nearest_ceramic_atom": {"Au–Ga": {"least_angstrom": 2.48, "mean_angstrom": 2.84, "film_atoms": 12, "film_atoms_near_the_least": 5, "near_means_within_angstrom": 0.35}, "Au–N": {"least_angstrom": 2.16, "mean_angstrom": 2.76, "film_atoms": 12, "film_atoms_near_the_least": 6, "near_means_within_angstrom": 0.35}}, "in_the_top_angstrom_of_a_cell_of_the_bare_face": "2 N and 2 Ga", "area_angstrom2": 98.6, "film_principal_strains": [0.0312, -0.0523], "angle_as_laid_between_film_shortest_in_plane_bond_and_face_shortest_repeat_degrees": 26.0, "k_mesh": [4, 2, 1], "electron_barrier_with_HSE06_edges_eV": 1.48, "ceramic_HSE06_gap_on_its_mesh_eV": 3.25, "barrier_range_over_the_middle_atoms_eV": 0.39, "barrier_definition": "The bulk's HSE06 conduction edge, lined up on the electrostatic potential at the slab's middle atoms, less the slab's r²SCAN+rVV10 Fermi level. The range is the span of those atoms' line-ups. That span is between single sites of a thin, relaxed slab, and isn't the mean's error. In 173 test designs the innermost atoms alone moved the mean by at most about 0.25 eV.", "bulk_HSE06_and_r2SCAN_edges_seconds_on_16_CPUs": 12, "structure_relaxed_by_PET_MAD": {"cell_angstrom": [[6.352, 0.0, 0.0], [0.0, 15.518, 0.0], [0.0, 0.0, 26.194]], "elements": ["Ga", "Ga", "Ga", "Ga", "Ga", "Ga", "N", "N", "N", "N", "N", "N", "Ga", "Ga", "Ga", "Ga", "Ga", "Ga", "N", "N", "N", "N", "N", "N", "Ga", "Ga", "Ga", "Ga", "Ga", "Ga", "N", "N", "N", "N", "N", "N", "Ga", "Ga", "Ga", "Ga", "Ga", "Ga", "N", "N", "N", "N", "N", "N", "Ga", "Ga", "Ga", "Ga", "Ga", "Ga", "N", "N", "N", "N", "N", "N", "Ga", "Ga", "Ga", "Ga", "Ga", "Ga", "N", "N", "N", "N", "N", "N", "Au", "Au", "Au", "Au", "Au", "Au", "Au", "Au", "Au", "Au", "Au", "Au", "Au", "Au", "Au", "Au", "Au", "Au", "Au", "Au", "Au", "Au", "Au", "Au", "Au", "Au", "Au", "Au", "Au", "Au", "Au", "Au", "Au", "Au", "Au", "Au", "Au", "Au", "Au", "Au", "Au", "Au", "Au", "Au", "Au", "Au", "Au", "Au"], "positions_angstrom": [[6.352, 0.158, 5.717], [6.352, 5.331, 5.717], [6.352, 10.504, 5.717], [3.175, 0.158, 5.717], [3.175, 5.331, 5.717], [3.175, 10.504, 5.717], [6.351, 1.953, 5.5], [6.351, 7.125, 5.5], [6.351, 12.298, 5.5], [3.175, 1.953, 5.5], [3.175, 7.125, 5.5], [3.175, 12.298, 5.5], [1.586, 2.57, 6.298], [1.586, 7.743, 6.298], [1.586, 12.916, 6.298], [4.763, 2.57, 6.298], [4.763, 7.743, 6.298], [4.763, 12.916, 6.298], [1.587, 4.512, 6.34], [1.587, 9.685, 6.34], [1.587, 14.858, 6.34], [4.763, 4.512, 6.34], [4.763, 9.685, 6.34], [4.763, 14.858, 6.34], [1.588, 0.008, 8.232], [1.588, 5.181, 8.232], [1.588, 10.354, 8.232], [4.764, 0.008, 8.232], [4.764, 5.181, 8.232], [4.764, 10.354, 8.232], [1.588, 1.957, 8.232], [1.588, 7.13, 8.232], [1.588, 12.303, 8.232], [4.764, 1.957, 8.232], [4.764, 7.13, 8.232], [4.764, 12.303, 8.232], [-0.003, 2.582, 9.119], [0.004, 7.757, 9.118], [0.001, 12.929, 9.125], [3.178, 2.583, 9.118], [3.176, 7.754, 9.123], [3.176, 12.932, 9.116], [-0.0, 4.534, 9.112], [-0.0, 9.709, 9.119], [-0.001, 14.88, 9.116], [3.176, 4.536, 9.113], [3.174, 9.705, 9.115], [3.179, 14.88, 9.112], [6.353, 15.516, 10.993], [6.359, 5.181, 10.981], [6.35, 10.343, 10.996], [3.195, 15.515, 10.987], [3.175, 5.183, 10.983], [3.163, 10.342, 10.986], [6.335, 1.935, 10.982], [6.374, 7.118, 10.977], [6.355, 12.282, 10.999], [3.182, 1.932, 10.974], [3.18, 7.12, 10.996], [3.178, 12.28, 10.973], [1.586, 2.589, 11.824], [1.594, 7.793, 11.888], [1.597, 12.939, 11.876], [4.758, 2.605, 11.875], [4.778, 7.781, 11.844], [4.766, 12.946, 11.878], [1.592, 4.504, 11.803], [1.58, 9.71, 11.864], [1.601, 14.853, 11.797], [4.765, 4.529, 11.815], [4.751, 9.698, 11.827], [4.777, 14.86, 11.841], [4.824, 10.218, 13.961], [2.025, 7.545, 14.387], [5.467, 7.565, 14.26], [3.317, 12.616, 14.101], [8.022, 10.342, 14.014], [4.66, 15.124, 14.05], [1.589, 14.986, 13.974], [6.332, 12.653, 14.302], [4.408, 17.822, 14.377], [1.381, 17.66, 14.272], [4.74, 20.502, 13.937], [7.91, 20.399, 13.932], [6.736, 8.281, 16.598], [3.985, 6.76, 16.441], [1.332, 5.618, 16.482], [5.602, 10.802, 16.478], [3.101, 9.421, 16.357], [7.234, 14.573, 16.51], [4.569, 13.422, 16.502], [1.906, 11.934, 16.428], [6.155, 17.134, 16.513], [3.414, 15.948, 16.389], [5.194, 19.777, 16.496], [2.531, 18.636, 16.55], [4.855, 8.83, 18.644], [2.208, 7.536, 18.644], [5.914, 6.243, 18.644], [3.796, 11.416, 18.644], [7.502, 10.123, 18.644], [5.384, 15.296, 18.644], [2.737, 14.002, 18.644], [6.443, 12.709, 18.644], [4.325, 17.882, 18.644], [1.679, 16.589, 18.644], [3.267, 20.468, 18.644], [6.972, 19.175, 18.644], [6.708, 8.183, 20.694], [4.061, 6.89, 20.694], [1.414, 5.597, 20.694], [5.649, 10.769, 20.694], [3.002, 9.476, 20.694], [7.237, 14.649, 20.694], [4.59, 13.356, 20.694], [1.943, 12.063, 20.694], [6.178, 17.235, 20.694], [3.531, 15.942, 20.694], [5.12, 19.822, 20.694], [2.473, 18.528, 20.694]]}, "structure_relaxed_by_DFT": {"cell_angstrom": [[6.352, 0.0, 0.0], [0.0, 15.518, 0.0], [0.0, 0.0, 26.194]], "elements": ["Ga", "Ga", "Ga", "Ga", "Ga", "Ga", "N", "N", "N", "N", "N", "N", "Ga", "Ga", "Ga", "Ga", "Ga", "Ga", "N", "N", "N", "N", "N", "N", "Ga", "Ga", "Ga", "Ga", "Ga", "Ga", "N", "N", "N", "N", "N", "N", "Ga", "Ga", "Ga", "Ga", "Ga", "Ga", "N", "N", "N", "N", "N", "N", "Ga", "Ga", "Ga", "Ga", "Ga", "Ga", "N", "N", "N", "N", "N", "N", "Ga", "Ga", "Ga", "Ga", "Ga", "Ga", "N", "N", "N", "N", "N", "N", "Au", "Au", "Au", "Au", "Au", "Au", "Au", "Au", "Au", "Au", "Au", "Au", "Au", "Au", "Au", "Au", "Au", "Au", "Au", "Au", "Au", "Au", "Au", "Au", "Au", "Au", "Au", "Au", "Au", "Au", "Au", "Au", "Au", "Au", "Au", "Au", "Au", "Au", "Au", "Au", "Au", "Au", "Au", "Au", "Au", "Au", "Au", "Au"], "positions_angstrom": [[6.352, 0.158, 5.717], [6.352, 5.331, 5.717], [6.352, 10.504, 5.717], [3.175, 0.158, 5.717], [3.175, 5.331, 5.717], [3.175, 10.504, 5.717], [6.351, 1.953, 5.5], [6.351, 7.125, 5.5], [6.351, 12.298, 5.5], [3.175, 1.953, 5.5], [3.175, 7.125, 5.5], [3.175, 12.298, 5.5], [1.586, 2.57, 6.298], [1.586, 7.743, 6.298], [1.586, 12.916, 6.298], [4.763, 2.57, 6.298], [4.763, 7.743, 6.298], [4.763, 12.916, 6.298], [1.587, 4.512, 6.34], [1.587, 9.685, 6.34], [1.587, 14.858, 6.34], [4.763, 4.512, 6.34], [4.763, 9.685, 6.34], [4.763, 14.858, 6.34], [1.588, 0.008, 8.232], [1.588, 5.181, 8.232], [1.588, 10.354, 8.232], [4.764, 0.008, 8.232], [4.764, 5.181, 8.232], [4.764, 10.354, 8.232], [1.588, 1.957, 8.232], [1.588, 7.13, 8.232], [1.588, 12.303, 8.232], [4.764, 1.957, 8.232], [4.764, 7.13, 8.232], [4.764, 12.303, 8.232], [-0.004, 2.581, 9.116], [0.004, 7.757, 9.112], [0.0, 12.929, 9.121], [3.178, 2.581, 9.114], [3.174, 7.755, 9.118], [3.176, 12.931, 9.113], [-0.0, 4.53, 9.102], [0.0, 9.706, 9.108], [0.0, 14.878, 9.11], [3.175, 4.532, 9.101], [3.174, 9.703, 9.106], [3.18, 14.878, 9.105], [6.358, 15.51, 10.987], [6.356, 5.176, 10.967], [6.348, 10.333, 10.982], [3.201, 15.508, 10.98], [3.17, 5.178, 10.965], [3.161, 10.333, 10.976], [6.336, 1.928, 10.975], [6.373, 7.109, 10.964], [6.352, 12.27, 10.986], [3.183, 1.925, 10.968], [3.172, 7.112, 10.985], [3.18, 12.269, 10.966], [1.588, 2.587, 11.81], [1.586, 7.784, 11.883], [1.593, 12.922, 11.867], [4.759, 2.602, 11.864], [4.772, 7.768, 11.826], [4.769, 12.94, 11.874], [1.589, 4.491, 11.766], [1.577, 9.692, 11.825], [1.607, 14.829, 11.762], [4.761, 4.515, 11.765], [4.751, 9.673, 11.785], [4.783, 14.848, 11.812], [4.822, 10.145, 13.91], [2.103, 7.476, 14.342], [5.536, 7.486, 14.193], [3.339, 12.555, 14.069], [8.022, 10.281, 13.978], [4.717, 15.079, 14.026], [1.657, 14.948, 13.927], [6.359, 12.616, 14.245], [4.4, 17.782, 14.337], [1.324, 17.604, 14.228], [4.703, 20.459, 13.882], [7.917, 20.339, 13.9], [6.747, 8.312, 16.479], [3.993, 6.746, 16.343], [1.307, 5.631, 16.409], [5.576, 10.811, 16.394], [3.111, 9.407, 16.263], [7.221, 14.558, 16.426], [4.571, 13.445, 16.405], [1.885, 11.919, 16.346], [6.129, 17.114, 16.442], [3.36, 15.954, 16.289], [5.198, 19.762, 16.406], [2.527, 18.657, 16.426], [4.842, 8.828, 18.495], [2.195, 7.534, 18.495], [5.901, 6.241, 18.495], [3.783, 11.414, 18.495], [7.489, 10.121, 18.495], [5.371, 15.294, 18.495], [2.724, 14.0, 18.495], [6.43, 12.707, 18.495], [4.313, 17.88, 18.495], [1.666, 16.587, 18.495], [3.254, 20.466, 18.495], [6.96, 19.173, 18.495], [6.695, 8.181, 20.545], [4.048, 6.888, 20.545], [1.401, 5.595, 20.545], [5.636, 10.767, 20.545], [2.989, 9.474, 20.545], [7.224, 14.647, 20.545], [4.577, 13.354, 20.545], [1.93, 12.06, 20.545], [6.166, 17.233, 20.545], [3.519, 15.94, 20.545], [5.107, 19.82, 20.545], [2.46, 18.526, 20.545]]}, "notes_on_the_results": {"warnings": ["The first layer's atoms have moved sideways against one another by 0.9 Å in rms, so that layer has turned or rearranged under the rest of the film, and the results are for that structure. In PET-MAD this placing takes 1.13 J/m² to part, against a median of 1.12 for all 16."]}, "run_times": ["search of a film's placings with PET-MAD (120 atoms): 111 s on 16 vCPUs (AMD EPYC).", "r²SCAN+rVV10 relaxation of a slab, 5 runs (48 to 120 atoms): 45 to 1,632 s each on 16 vCPUs (AMD EPYC, Intel Xeon).", "r²SCAN+rVV10 levels of a slab (120 atoms): 145 s on 16 vCPUs (Intel Xeon)."]}